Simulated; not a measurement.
{"formula": "SrGaAlS4", "space_group": "P4/nbm", "property": "point defect", "of": {"defect": "Ga on Al's site"}, "method": {"name": "HSE06 supercell at one k-point, with the atoms held where r²SCAN left them after a search in PBEsol, and corrected for its size", "program": "VASP 6.6.1, with our DFT code for the band gap and the permittivities, and pydefect 0.10.1 for the correction", "known_error": "This sort of defect wasn't checked systematically, but donors' levels deeper than 0.1 eV were 0.3 eV from measured ones on average, and anion vacancies' 0.5 eV; it binds localised holes less deeply than our study in r²SCAN, by up to 2 eV in the widest gaps."}, "notes": ["Charges from +2 to −2 were calculated, in a supercell of 56 atoms whose images lie 11.9 Å apart. There, at one mean-value k-point, away from Γ, VASP relaxed 15 defect structures with PBEsol, and then, with r²SCAN, the best at each charge that the defect held. A relaxation stops, often at its first step in the second functional, once it is predicted to gain under 4 meV more in the first or 8 meV in the second, and that gain is counted. One that runs out of steps may have up to 50 meV left. The size correction (after Kumagai and Oba) uses a static permittivity of 7.9 to 9.5 by axis.", "An electron that might trap itself beside it wasn't sought. Only the nearest neighbours are listed, so longer bonds may be left out.", "The remaining notes are on the crystal's structure and ground state.", "The gap in r²SCAN is typically 20 to 30% too narrow, by our tests."], "caution": "Some of these results are doubtful; see the notes after them.", "values": {"host_band_gap_eV": 3.74, "stable_charges": [0], "transition_levels": []}, "structure": {"origin_choice": 2, "cell": {"a": 7.487, "c": 5.948}, "sites": [["Sr", "2a", 0.25, 0.25, 0], ["Ga", "2d", 0.75, 0.25, 0.5], ["Al", "2c", 0.75, 0.25, 0], ["S", "8m", 0.0873, 0.9127, 0.2445]], "relaxed_in": "r²SCAN", "starting_structure": "a calculated one, made by putting other elements into a structure from the Materials Project or the Crystallography Open Database and relaxing it with the learned potential PET-OMat"}, "ground_state": {"method": "r²SCAN", "program": "our DFT code", "energy_above_hull_meV_per_atom": 21, "magnetic_order": "none"}, "notes_on_the_results": {"notes": ["VASP then ran HSE06 on two of the defect's structures and on the perfect cell, with the atoms held. Those are the states that were stable in r²SCAN or might become so, and the hybrid hasn't tested any other charge. The valence-band top is the perfect cell's highest level, moved by r²SCAN's step from its k-point to the true top, and the gap of 3.7 eV is HSE06's by our DFT code.", "The defect is neutral at every Fermi level, with no level found in the gap. No positive state was found to be stable in the gap (though the crossing (+1/0) lies only 0.28 eV inside the valence band). No negative state was found to be stable in the gap.", "Counting from the valence-band top, the study from r²SCAN's energies, in the same gap, has (+1/0) at 0.11 eV. That study's energy at a charge of +1 isn't plain r²SCAN's, whose self-interaction tends to spread a carrier. The trapped hole's energy is taken from its orbital, as calculated in the same structure without that carrier.", "At a charge of 0, it has 4 S at 2.29 Å, where Al had 4 S at 2.25 Å.", "HSE06 often makes so wide a gap too narrow, by a few tenths of an eV or, in the widest, by over 2 eV, so levels may lie further from one edge or both than is given, and one just inside the true gap may be missed."]}, "run_times": {"this_property": ["Our DFT code, r²SCAN single point (14 atoms, 36 k-points): 10 s on 4 vCPUs (AMD EPYC).", "Our DFT code, HSE06 single point with band energies (14 atoms, 16 k-points, bands at 2 k-points): 41 s on 16 vCPUs (AMD EPYC).", "Our DFT code, r²SCAN single point with band energies (14 atoms, 54 k-points, bands at 4 k-points): 9 s on 4 vCPUs (AMD EPYC).", "Our DFT code, r²SCAN DFPT Γ-point phonons, permittivity and Born charges with their ground state (14 atoms, 36 k-points, further k-points of its own for the field's response): 23 s on 16 vCPUs (AMD EPYC).", "pydefect, finite-size charge corrections, 18 runs: 2 to 4 s each on 4 vCPUs (Intel Xeon), summing to 40 s.", "Its runs, timed or not, include those on the perfect crystal, and the semilocal search for the defect's structures."]}}